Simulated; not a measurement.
{"formula": "AgP3Se6", "space_group": "C2", "property": "Seebeck coefficient against doping and temperature", "of": {"carriers": "electrons"}, "method": {"name": "Boltzmann equation at a constant relaxation time, on HSE06's bands with spin–orbit coupling, as our own script fitted them to its levels and r²SCAN's", "program": "The DFT code and BoltzTraP2 26.3.1", "known_error": "In our only tests with gaps over 1 eV in r²SCAN, on three oxides and TiCoSb, whose gaps reach 2.2 eV, it fell short of all 14 measured coefficients, typically by a third."}, "notes": ["BoltzTraP2 interpolated the bands from 364 k-points that symmetry leaves distinct, and misses further points near the edges by about 2 meV.", "Each mass is that of one parabolic band with as many electrons and the same conductivity or Seebeck coefficient.", "The values without an axis are for grains of all orientations side by side. In so low a symmetry the axes are the conductivity's principal ones, which are found anew at each doping and temperature.", "While one sign of carrier conducts, the coefficient depends on how the relaxation time changes with energy, and not on its length. The second set of values has scattering in proportion to the density of states, which in doped crystals missed measurements by more, nearly always falling short, and sometimes had the wrong sign.", "The highest power factor is sought among the dopings of 10¹⁷ to 10²¹ per cm³ that give the coefficient the carriers' own sign, and leave the Fermi level within 0.5 eV of the gap.", "Doping only moves the Fermi level in the static crystal's bands, which is crude at 10²¹ per cm³. Phonon drag and polarons are left out, and whether the crystal can be so doped or so heated isn't calculated.", "The remaining notes are on the crystal's structure and ground state.", "r²SCAN+rVV10 puts Cu's and Ag's filled d levels too high, so such a compound's gap is typically 0.6 to 1.1 eV too narrow, and can close."], "caution": "The crystal's structure or ground state is in some doubt; see the notes after the results.", "structure": {"cell": {"a": 6.254, "b": 11.385, "c": 6.98, "beta": 105.9}, "sites": [["Ag", "2a", 0, 0, 0], ["P", "2a", 0, 0.3367, 0], ["P", "4c", 0.0501, 0.6828, 0.1655], ["Se", "4c", 0.2197, 0.5225, 0.2793], ["Se", "4c", 0.2402, 0.341, 0.747], ["Se", "4c", 0.224, 0.1976, 0.2397]], "relaxed_in": "r²SCAN+rVV10", "starting_structure": "a calculated one, made by putting other elements into a structure from the Materials Project or the Crystallography Open Database and relaxing it with the learned potential PET-OMat"}, "values": {"net_doping_per_cm3": [1e+18, 1e+19, 1e+20, 1e+21], "seebeck_coefficient_microvolt_per_K": {"300 K": [-465, -275, -124, -44], "600 K": [-587, -391, -209, -81], "900 K": [-656, -458, -268, -109]}, "seebeck_coefficient_with_scattering_by_density_of_states_microvolt_per_K": {"300 K": [-378, -190, -60, -2], "600 K": [-491, -296, -123, -13], "900 K": [-559, -363, -176, -33]}, "seebeck_coefficient_by_axis_microvolt_per_K": {"best conducting": {"300 K": [-465, -275, -124, -46], "600 K": [-588, -392, -211, -86], "900 K": [-658, -462, -271, -114]}, "second": {"300 K": [-466, -275, -124, -41], "600 K": [-586, -389, -207, -74], "900 K": [-651, -454, -263, -102]}, "third": {"300 K": [-464, -274, -124, -45], "600 K": [-588, -392, -211, -82], "900 K": [-657, -460, -270, -110]}}, "conductivity_over_relaxation_time_1e18_per_ohm_m_s": {"300 K": [0.045, 0.44, 4.1, 28], "600 K": [0.038, 0.38, 3.6, 26], "900 K": [0.032, 0.32, 3.1, 23]}, "conductivity_over_relaxation_time_by_axis_1e18_per_ohm_m_s": {"best conducting": {"300 K": [0.057, 0.56, 5.2, 37], "600 K": [0.049, 0.49, 4.6, 34], "900 K": [0.041, 0.41, 4.0, 31]}, "second": {"300 K": [0.051, 0.5, 4.7, 31], "600 K": [0.044, 0.43, 4.1, 29], "900 K": [0.036, 0.36, 3.4, 25]}, "third": {"300 K": [0.026, 0.26, 2.3, 16], "600 K": [0.022, 0.22, 2.1, 15], "900 K": [0.019, 0.19, 1.8, 14]}}, "undoped_seebeck_coefficient_microvolt_per_K": {"900 K": 25}, "undoped_seebeck_coefficient_with_scattering_by_density_of_states_microvolt_per_K": {"900 K": 233}, "undoped_seebeck_coefficient_by_axis_microvolt_per_K": {"best conducting": {"900 K": 111}, "second": {"900 K": -53}, "third": {"900 K": -24}}, "undoped_conductivity_over_relaxation_time_1e18_per_ohm_m_s": {"900 K": 0.0011}, "undoped_conductivity_over_relaxation_time_by_axis_1e18_per_ohm_m_s": {"best conducting": {"900 K": 0.0014}, "second": {"900 K": 0.0011}, "third": {"900 K": 0.0007}}, "undoped_carriers_of_each_sign_per_cm3": {"900 K": 1.6e+16}, "fermi_level_above_the_conduction_band_bottom_eV": {"300 K": [-0.07, 0.0, 0.09, 0.28], "600 K": [-0.21, -0.09, 0.05, 0.27], "900 K": [-0.38, -0.2, -0.01, 0.24]}, "conductivity_mass_in_electron_masses": {"300 K": [0.63, 0.64, 0.69, 1.0], "600 K": [0.73, 0.74, 0.78, 1.1], "900 K": [0.88, 0.89, 0.92, 1.2]}, "seebeck_mass_in_electron_masses": {"300 K": [0.8, 0.83, 1.0, 1.5], "600 K": [1.0, 1.0, 1.1, 1.4], "900 K": [1.2, 1.2, 1.2, 1.3]}, "highest_power_factor_over_relaxation_time_1e10_W_per_m_K2_s": {"300 K": 6.3, "600 K": 19, "900 K": 30}, "doping_at_that_power_factor_per_cm3": {"300 K": 1e+20, "600 K": 4e+20, "900 K": 5e+20}, "seebeck_coefficient_at_that_power_factor_microvolt_per_K": {"300 K": -106, "600 K": -122, "900 K": -154}, "gap_of_these_bands_eV": 1.38}, "ground_state": {"method": "r²SCAN+rVV10", "program": "dft", "energy_above_hull_meV_per_atom": 13, "magnetic_order": "none"}, "notes_on_the_results": {"notes": ["The bands are r²SCAN's, corrected by a fit to HSE06's own levels at 40 k-points. Near the edges the fit misses a point that is left out of it by about 4 meV, on average.", "The bands have a gap of 1.38 eV, against a gap of 1.01 eV in r²SCAN with spin–orbit coupling.", "Within 0.3 eV of their bottom, the conduction bands have minima at a point near k = (0.33, 1, −0.28) (2 valleys, in one spin–orbit branch) and at a point near k = (0.36, 1, −0.3) (2 valleys, in one spin–orbit branch, 0.05 eV higher). Here k is in the reciprocal axes of the conventional cell. Valleys with a barrier of under 15 meV between them count as one. Where the coupling parts the spins, a valley that is named for a point may lie beside it.", "The undoped values hang on the gap, and the coefficient above all on the assumption that electrons and holes have the same relaxation time. At 900 K they hold only for a perfect crystal, since a real one's defects can outnumber so few carriers. At 300 and 600 K the gap is too wide for the sums to give them.", "The remaining notes are on the crystal's structure and ground state.", "The crystal's relaxation moved far from the starting structure."]}, "run_times": {"this_property": ["r²SCAN single point, 2 runs (10 atoms): 11 s (45 k-points) and 29 s (180 k-points) on 4 vCPUs (AMD EPYC).", "r²SCAN single point with band energies, 2 runs (10 atoms, 45 k-points): 12 s (bands at 16 k-points) and 25 s (bands at 77 k-points) on 4 vCPUs (AMD EPYC).", "r²SCAN+SOC single point with band energies, 7 runs (10 atoms, 45 k-points): from 8 s (bands at 10 k-points) to 1.7 min (bands at 72 k-points) on 16 vCPUs, summing to 4.4 min.", "Gaussian-process model of a hybrid's correction to the bands, 3 runs: 2 s each on 4 vCPUs (Intel Xeon), summing to 6 s.", "HSE06+SOC single point with band energies, 3 runs (10 atoms, 3×3×3 k-mesh, light settings): from 1.9 min (bands at 12 k-points) to 2.2 min (bands at 9 k-points) on 16 vCPUs, summing to 6.0 min.", "BoltzTraP2, band interpolation and Boltzmann transport (10 atoms, 14 bands, 364 irreducible k-points): 6 s on 4 vCPUs (Intel Xeon).", "BoltzTraP2, band interpolation and search for valleys (10 atoms, 14 bands, 364 irreducible k-points): 3 s on 4 vCPUs (Intel Xeon).", "Together these used 2.9 vCPU-hours."]}}